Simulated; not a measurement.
{"formula": "SrCa2WO6", "space_group": "R3", "property": "dielectric response", "method": {"name": "r²SCAN perturbation theory, at 0 K", "program": "dft", "known_error": "In our tests against measurements, in r²SCAN, electronic permittivities under 5, in transition metals' compounds, were typically 10% off (4 crystals), and static ones under 20 were 4% off (85, mostly measured at room temperature)."}, "notes": ["The indices and the reflectance, at normal incidence, hold well below the gap and above the vibrations, and the polarisability is by Clausius and Mossotti's relation. A single permittivity is a mean over directions, and the single index and the reflectance follow from the mean electronic permittivity. The principal indices are listed lowest first, and the birefringence is their spread.", "Tensors have x along a and y in the plane of a and b, and a Born tensor is that of the atom at its site's listed position, with a row for each direction of the field. An element's sites are numbered in the structure's order.", "The listed frequencies are harmonic, at Γ and transverse, with each degenerate set given once. Stability away from Γ wasn't calculated.", "The static permittivity is for a cell that keeps its shape, so it leaves out any part from a piezoelectric strain.", "The values leave out spin–orbit coupling.", "The remaining notes are on the crystal's structure and ground state.", "In a wide-gap oxide of Ti, V, Nb, Ta, Mo or W, the gap in r²SCAN is typically 0 to 15% below the measured edge of absorption, by our tests.", "With spin–orbit coupling a gap in r²SCAN is usually too narrow, so it needn't be nearer the real one than the gap without."], "values": {"static_permittivity": 14.4, "electronic_permittivity": 3.78, "ionic_permittivity": 10.6, "refractive_index": 1.94, "principal_refractive_indices": [1.924, 1.954, 1.954], "birefringence": 0.03, "reflectance_below_the_gap": 0.103, "electronic_polarisability_Å3_per_formula_unit": 16.3, "static_permittivity_tensor": [[13.6, 0, 0], [0, 13.6, 0], [0, 0, 15.9]], "electronic_permittivity_tensor": [[3.82, 0, 0], [0, 3.82, 0], [0, 0, 3.7]], "born_charges_e": [{"site": "Sr", "mean": 2.79, "tensor": [[2.86, 0.32, 0], [-0.32, 2.86, 0], [0, 0, 2.66]]}, {"site": "Ca1", "mean": 2.35, "tensor": [[2.72, -0.03, 0], [0.03, 2.72, 0], [0, 0, 1.61]]}, {"site": "Ca2", "mean": 2.5, "tensor": [[2.28, -0.22, 0], [0.22, 2.28, 0], [0, 0, 2.93]]}, {"site": "W", "mean": 6.78, "tensor": [[6.88, -0.09, 0], [0.09, 6.88, 0], [0, 0, 6.58]]}, {"site": "O1", "mean": -2.38, "tensor": [[-1.81, -0.61, -0.53], [-0.63, -3.16, -0.99], [-0.66, -1.19, -2.16]]}, {"site": "O2", "mean": -2.43, "tensor": [[-3.12, 0.04, 1.02], [0.05, -1.73, 0.23], [0.85, 0.25, -2.44]]}], "infrared_active_frequencies_cm-1": [125, 160, 189, 199, 220, 225, 255, 276, 302, 312, 350, 357, 458, 486, 531, 565, 586, 783], "permittivity_that_each_adds": [0.77, 1.2, 0.37, 0.38, 0.21, 1.47, 0.27, 0.07, 0.62, 0.11, 0.68, 2.5, 0.83, 0.42, 0.19, 0.17, 0.32, 0.0], "other_optical_frequencies_cm-1": [], "highest_polar_longitudinal_frequency_cm-1": 786}, "structure": {"cell": {"a": 5.742, "c": 14.937}, "sites": [["Sr", "3a", 0, 0, 0], ["Ca", "3a", 0, 0, 0.2203], ["Ca", "3a", 0, 0, 0.7256], ["W", "3a", 0, 0, 0.5159], ["O", "9b", 0.0668, 0.3649, 0.1183], ["O", "9b", 0.0734, 0.6706, 0.2679]], "relaxed_in": "r²SCAN", "starting_structure": "a calculated one from the Alexandria database"}, "ground_state": {"method": "r²SCAN", "program": "dft", "energy_above_hull_meV_per_atom": 81, "magnetic_order": "none"}, "notes_on_the_results": {"notes": ["Of the 10.6 that the ions add to the mean permittivity, 2.50 comes from the vibration at 357 cm⁻¹ (kinetic energy 80% O and 13% Ca), 1.47 from that at 225 cm⁻¹ (72% Ca and 26% O) and 1.20 from that at 160 cm⁻¹ (59% Sr, 19% W and 15% O). The lowest vibration that adds 0.1 or more is at 125 cm⁻¹ (53% Sr, 18% W, 16% Ca and 13% O), and adds 0.77. The polar vibrations' mean frequency, weighted by what each adds and taken over inverse squares, is 233 cm⁻¹.", "The lowest optical vibration's kinetic energy is 53% Sr, 18% W, 16% Ca and 13% O, and the highest one's 100% O."]}, "run_times": {"this_property": ["r²SCAN DFPT Γ-point phonons, permittivity and Born charges with their ground state (10 atoms, 4×4×4 k-mesh, further k-points of its own for the field's response): 24 s on 16 vCPUs (Intel Xeon)."]}}